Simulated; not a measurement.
{"formula": "InNb(PO4)2", "space_group": "C2/m", "property": "band gap under pressure", "method": {"name": "r²SCAN, from cells of slightly less and more volume with the shape and atoms relaxed, at 0 K", "program": "dft", "known_error": "In our tests of r²SCAN on nine mostly stiff crystals without moments, the gap's dE/d ln V was on average 1.0 eV from the measured one and its dE/dP 7 meV per GPa, though a soft crystal's error per GPa can be many times that."}, "notes": ["The remaining notes are on the crystal's structure and ground state.", "The gap in r²SCAN is typically 20 to 30% too narrow, by our tests."], "caution": "Some of these results are doubtful; see the notes after them.", "structure": {"cell": {"a": 8.609, "b": 5.254, "c": 8.346, "beta": 91.72}, "sites": [["In", "2a", 0, 0, 0], ["Nb", "2c", 0, 0, 0.5], ["P", "4i", 0.353, 0, 0.7043], ["O", "4i", 0.2134, 0, 0.5805], ["O", "4i", 0.3067, 0, 0.8735], ["O", "8j", 0.0479, 0.2636, 0.3398]], "relaxed_in": "r²SCAN", "starting_structure": "a calculated one, made by putting other elements into a structure from the Materials Project or the Crystallography Open Database and relaxing it with the learned potential PET-OMat"}, "values": {"gap_slope_with_pressure_meV_per_GPa": -214, "gap_slope_with_log_volume_eV": 4.67, "least_direct_gap_slope_with_log_volume_eV": 5.14, "hydrostatic_bulk_modulus_GPa": 21.8}, "ground_state": {"method": "r²SCAN", "program": "dft", "energy_above_hull_meV_per_atom": 78, "band_gap_eV": 2.07, "magnetic_order": "none"}, "notes_on_the_results": {"notes": ["With 2% less and more volume (steps of 0.02 in ln V), and the shape and atoms relaxed, the pressure changes by +0.46 and −0.41 GPa, which is a bulk modulus of 21.8 GPa. Each 1% of volume changes a by 0.29%, b by 0.05% and c by 0.64%, and the angles too.", "The r²SCAN gap changes by −96 meV when squeezed and by +91 meV when stretched, so dE/d ln V is 4.67 eV and dE/dP is −213.9 meV per GPa.", "The least direct gap changes by −105 meV when squeezed and by +101 meV when stretched, so its dE/d ln V is 5.14 eV and its dE/dP is −235.4 meV per GPa.", "Its elastic constants didn't settle whether the structure is mechanically stable, and these results are for it with its symmetry kept."]}, "run_times": {"this_property": ["r²SCAN relaxation in a fixed cell, 7 runs (12 atoms, 243 k-points): from 9 s (1 step) to 20 s (6 steps) on 16 vCPUs (AMD EPYC), summing to 1.8 min.", "r²SCAN single point with band energies, 3 runs (12 atoms, 48 k-points, bands at 46 k-points): 12 s each on 4 vCPUs (AMD EPYC), summing to 36 s.", "Together these used 31 vCPU-minutes."]}}